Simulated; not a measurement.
{"formula": "RbTl2PbBr5", "space_group": "Immm", "property": "refractive index and optical absorption", "method": {"name": "r²SCAN+rVV10 by independent particles, moved to HSE06's gap, without excitons, local fields, phonons or spin–orbit coupling", "program": "dft", "known_error": "In our tests on 54 crystals with direct gaps over 1.2 eV, it missed the refractive index measured below the gap by 3% on average, while Abbe numbers were about a quarter too high, and absorption near the edge was often only half the measured."}, "notes": ["If p, d or f levels of Tl and Pb form a band edge, spin–orbit coupling mixes them, which can shrink the spread between polarisations.", "The onsets share the error of HSE06's gap. In our tests on ten halides of Tl or Pb, HSE06 without spin–orbit coupling missed the measured gap by 0.3 eV on average, either way.", "In our tests on five halides of Tl or Pb, HSE06's gap with the coupling was 0.4 to 1.0 eV narrower than the measured one.", "Coordinates of k are in the reciprocal axes of the conventional cell.", "The remaining notes are on the crystal's structure and ground state.", "Without spin–orbit coupling, the gap in r²SCAN+rVV10 of a halide of Tl or Pb is typically about 10% too narrow.", "With spin–orbit coupling a gap in r²SCAN+rVV10 is usually too narrow, so it needn't be nearer the real one than the gap without."], "caution": "Some of these results are doubtful; see the notes after them.", "structure": {"cell": {"a": 5.682, "b": 7.863, "c": 16.048}, "sites": [["Rb", "2a", 0, 0, 0], ["Tl", "4j", 0.5, 0, 0.2929], ["Pb", "2c", 0.5, 0.5, 0], ["Br", "2d", 0.5, 0, 0.5], ["Br", "8l", 0, 0.2567, 0.3631]], "relaxed_in": "r²SCAN+rVV10", "starting_structure": "a calculated one from the Alexandria database"}, "values": {"refractive_index_at_long_wavelengths": 2.05, "electronic_permittivity": 4.21, "refractive_index_at_589_nm": 2.18, "refractive_index_at_589_nm_by_polarisation": {"along a": 2.16, "along b": 2.12, "along c": 2.24}, "birefringence_at_long_wavelengths": 0.104, "birefringence_at_589_nm": 0.121, "abbe_number": 10, "onset_of_direct_absorption_at_1_per_μm_eV": 3.1, "onset_above_band_gap_eV": 0.02, "onset_of_direct_absorption_at_10_per_μm_eV": 3.41, "direct_absorption_at_589_nm_per_μm": 0, "efficiency_of_an_ideal_solar_cell_0.5_μm_thick_by_direct_absorption_percent": 3.4}, "ground_state": {"method": "r²SCAN+rVV10", "program": "dft", "energy_above_hull_meV_per_atom": 103, "magnetic_order": "none"}, "notes_on_the_results": {"notes": ["Every transition is moved up by 0.32 eV, which makes the least direct gap 3.09 eV, as in HSE06. That is also its band gap.", "The transition across r²SCAN+rVV10's least direct gap, at the zone-boundary point k = (0.5, 0, 0.5), is allowed: its Kane energy 2|p|²/m is 3.00 eV, as a mean over polarisations (7.6 along a, 0.00 along b and 1.4 along c).", "Some polarisation reaches 1 per μm at 3.09 eV, and at 3.63 eV all of them do, a spread of 0.54 eV. By axis, it is first reached at 3.09 eV along a, 3.63 eV along b and 3.18 eV along c.", "Up to 10 eV, the mean ε₂, smoothed by 0.1 eV, has peaks of 7.1 at 5.2 eV and 2.9 at 8.9 eV.", "Sunlight (AM1.5G) offers 1.4 mA/cm² above the band gap of 3.09 eV, of which a film 500 nm thick on a mirror, with no reflection at its front, absorbs 1.3. With only the radiative loss of a perfect absorber with that gap, a film's efficiency would be 3.4%.", "Spin–orbit coupling, which is left out, narrows the least direct gap by 0.71 eV, and may move the onsets by as much. The Abbe number would be lower, with the edge so near to blue light. A solar cell's efficiency could be far from this one."]}, "run_times": {"this_property": ["HSE06 single point with band energies (9 atoms, 32 k-points, bands at 3 k-points): 27 s on 16 vCPUs (Intel Xeon).", "r²SCAN+rVV10 single point with independent-particle optics (9 atoms, 48 k-points, 103 bands, k·p interpolation between the k-points): 1.8 min on 4 vCPUs (Intel Xeon).", "r²SCAN+rVV10 single point with independent-particle optics (9 atoms, 48 k-points, 1 k-point for the optics, 24 empty bands): 56 s on 4 vCPUs (Intel Xeon).", "Together these used 18 vCPU-minutes."]}}